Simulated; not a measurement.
{"formula": "Ag2SeBr5", "space_group": "Cmcm", "property": "plasma frequency and Fermi velocity", "method": {"name": "r²SCAN+rVV10", "program": "The DFT code and BoltzTraP2 26.3.1", "known_error": "In our tests on 28 metals, its plasma frequencies missed the measured ones by 13% in the median and were mostly too high, most of all in the magnets Fe and FeSn, at 1.7 and 2.6 times the measured."}, "notes": ["BoltzTraP2 interpolated the bands from 672 irreducible k-points. The sums over the Fermi surface are at 300 K, without spin–orbit coupling. The plasma frequency is Drude's, unscreened. All electrons are taken to have one mean free path λ, which isn't calculated. Correlations that make electrons heavier are left out."], "caution": "Some of these results are doubtful; see the notes after them.", "values": {"plasma_frequency_eV": 2.7, "rms_fermi_velocity_1e5_m_per_s": 11.2, "resistivity_times_mean_free_path_1e-16_ohm_m2": 75.5, "lowest_plasma_frequency_eV": 0.11, "highest_plasma_frequency_eV": 4.67, "resistivity_times_mean_free_path_along_best_axis_1e-16_ohm_m2": 25.2, "resistivity_times_mean_free_path_along_worst_axis_1e-16_ohm_m2": null}, "structure": {"cell": {"a": 5.789, "b": 12.212, "c": 12.787}, "sites": [["Ag", "8f", 0, 0.1859, 0.0614], ["Se", "4c", 0, 0.7946, 0.25], ["Br", "4c", 0, 0.2882, 0.25], ["Br", "8f", 0, 0.0564, 0.6169], ["Br", "8f", 0, 0.3538, 0.5928]], "relaxed_in": "r²SCAN+rVV10", "starting_structure": "a calculated one from the Alexandria database"}, "ground_state": {"method": "r²SCAN+rVV10", "program": "dft", "energy_above_hull_meV_per_atom": 67, "magnetic_order": "none"}, "notes_on_the_results": {"notes": ["The plasma frequency is 4.67 eV along a, 0.18 along c and 0.11 along b, with a root mean square of 2.70. On their own k-mesh, these sums have 0.062 states per eV and atom at the Fermi level.", "The resistivity times λ is 25.2 × 10⁻¹⁶ Ω m² along a, 17000 along c and 48000 along b, with a harmonic mean of 75.5. A product of over 999 isn't given as a value, since it is only rough, and the k-mesh's noise can make it far too low.", "A plasma frequency under 0.2 eV may be mostly the k-mesh's noise.", "Its free electrons move almost only along one direction. Such a metal often opens a gap by a Peierls distortion, which needs a larger cell or less symmetry than the relaxation allows.", "The remaining notes are on the crystal's structure and ground state.", "The crystal's relaxation moved far from the starting structure.", "In our runs, under 1% of the halogen-rich crystals that began from a measured structure were metals without moments. So the real crystal may distort, split its valences or take moments, and have a gap, though HSE06 seldom opened one in such a metal's own structure."]}, "run_times": {"this_property": ["r²SCAN+rVV10 single point with band energies, 7 runs (16 atoms, 147 k-points): from 17 s (bands at 40 k-points) to 92 s (bands at 672 k-points) on 16 vCPUs, summing to 4.8 min.", "BoltzTraP2, band interpolation and Boltzmann transport, 4 runs (16 atoms, 2 bands): from 2 s (40 irreducible k-points) to 5 s (672 irreducible k-points) on 4 vCPUs (AMD EPYC), summing to 12 s.", "Together these used 78 vCPU-minutes."]}}